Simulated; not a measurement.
{"formula": "CaMgIrGe2", "space_group": "I-4m2", "property": "plasma frequency and Fermi velocity", "method": {"name": "r²SCAN", "program": "The DFT code and BoltzTraP2 26.3.1", "known_error": "In our tests on 28 metals, its plasma frequencies missed the measured ones by 13% in the median and were mostly too high, most of all in the magnets Fe and FeSn, at 1.7 and 2.6 times the measured."}, "notes": ["BoltzTraP2 interpolated the bands from 187 irreducible k-points. The sums over the Fermi surface are at 300 K, without spin–orbit coupling. The plasma frequency is Drude's, unscreened. All electrons are taken to have one mean free path λ, which isn't calculated. Correlations that make electrons heavier are left out."], "values": {"plasma_frequency_eV": 3.64, "rms_fermi_velocity_1e5_m_per_s": 4.05, "resistivity_times_mean_free_path_1e-16_ohm_m2": 16.4, "lowest_plasma_frequency_eV": 3.06, "highest_plasma_frequency_eV": 3.9, "resistivity_times_mean_free_path_along_best_axis_1e-16_ohm_m2": 14.3, "resistivity_times_mean_free_path_along_worst_axis_1e-16_ohm_m2": 23.1}, "structure": {"cell": {"a": 4.114, "c": 11.161}, "sites": [["Ca", "2a", 0, 0, 0], ["Mg", "2c", 0, 0.5, 0.25], ["Ir", "2d", 0, 0.5, 0.75], ["Ge", "4e", 0, 0, 0.3868]], "relaxed_in": "r²SCAN", "starting_structure": "a calculated one from the Alexandria database"}, "ground_state": {"method": "r²SCAN", "program": "dft", "energy_above_hull_meV_per_atom": 93, "magnetic_order": "none"}, "notes_on_the_results": {"notes": ["The plasma frequency is 3.90 eV in the ab plane and 3.06 along c, with a root mean square of 3.64. On their own k-mesh, these sums have 0.58 states per eV and atom at the Fermi level.", "The resistivity times λ is 14.3 × 10⁻¹⁶ Ω m² in the ab plane and 23.1 along c, with a harmonic mean of 16.4."]}, "run_times": {"this_property": ["r²SCAN single point with band energies, 3 runs (5 atoms, 512 k-points): from 20 s (bands at 89 k-points) to 49 s (bands at 320 k-points) on 4 vCPUs (Intel Xeon), summing to 94 s.", "BoltzTraP2, band interpolation and Boltzmann transport, 2 runs (5 atoms, 4 bands): 4 s (89 irreducible k-points) and 5 s (187 irreducible k-points) on 4 vCPUs (AMD EPYC).", "Together these used 6.9 vCPU-minutes."]}}